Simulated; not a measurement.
{"formula": "Tb2S3", "space_group": "Pnma", "property": "lattice thermal conductivity", "of": {"temperature_K": 600}, "method": {"name": "the phonons' Boltzmann equation with three-phonon, four-phonon and isotope scattering, and wave-like tunnelling between branches, on forces from r²SCAN", "program": "Our DFT code, phono3py 4.13 and FourPhonon 1.3, with our own scripts for the force constants", "known_error": "In our test of r²SCAN near 300 K on 44 crystals that are bonded in three dimensions, it lay typically 13% above single crystals' measured values and 50% above polycrystals', and one in ten was off by a factor of 2."}, "notes": ["The conductivity is a mean over directions, for the perfect lattice as it is at 0 K, whether or not that survives to this temperature.", "The force constants were fitted to the forces in 70 randomly displaced supercells, with Born charges found by perturbation theory in our DFT code with r²SCAN.", "The strongest bonds set the cubic forces' share, which says little of a loosely held atom.", "The carriers' medians are weighted by the heat that each mode carries, and that of the free path needn't be the product of the other two. These medians follow whichever modes still carry the heat, so more scattering can raise them.", "Branches are counted from the lowest at each wavevector.", "The phonons' mesh has 325 wavevectors, and a listed mode's share of the heat is that of all its equivalent wavevectors together. The modes nearest Γ also stand for the longer waves that the mesh misses, so their shares, and those of the lowest frequencies, depend on the mesh.", "Tunnelling between branches is in the conductivity, and is left out of the shares of the heat and of the medians.", "The 4f levels of Tb, which scatter phonons and hold heat in a real crystal, are left out.", "An element's sites are numbered in the order in which the structure lists them.", "Wavevectors q are in the reciprocal axes of the conventional cell.", "Our tests of these vibrations against measurement had no crystal with a partly filled 4f shell in the core.", "The remaining notes are on the crystal's structure and ground state.", "Tb is calculated as trivalent, with its 4f electrons held in the core, so their moment and levels are left out. Its PAW file is pslibrary's, regenerated with an added f projector that was set by agreement with VASP."], "values": {"conductivity_W_per_m_K": 1.8, "conductivity_by_axis_W_per_m_K": {"a": 1.5, "b": 2.2, "c": 1.5}, "isotopically_pure_conductivity_W_per_m_K": 1.8, "conductivity_in_100_nm_grains_W_per_m_K": 1.5, "conductivity_by_axis_within_one_100_nm_grain_W_per_m_K": {"a": 1.3, "b": 1.9, "c": 1.2}, "frequency_below_which_heat_is_carried_in_100_nm_grains_cm-1": {"50%": 62, "90%": 129}, "percent_of_heat_by_the_lowest_three_branches_in_100_nm_grains": 46, "lattice_thermal_diffusivity_mm2_per_s": 0.95, "isochoric_heat_capacity_MJ_per_m3_K": 1.86, "heat_carriers": {"median_free_path_nm": 12, "median_speed_km_per_s": 2.4, "median_lifetime_ps": 5.0, "percent_of_heat_capacity_that_carries_half_the_heat": 1.2}, "frequency_below_which_heat_is_carried_cm-1": {"50%": 51, "90%": 120}, "percent_of_heat_by_frequency_cm-1": {"0 to 40": 37, "40 to 60": 19, "60 to 80": 17, "80 to 100": 10, "100 to 120": 7, "120 to 140": 4, "140 to 160": 2, "over 160": 4}, "percent_of_heat_by_branch": {"1": 18, "2": 16, "3": 20, "4": 3, "5": 5, "6": 5, "7 to 60": 33}, "modes_that_carry_the_most_heat": [{"branch": 3, "at": "q = (0, 1/13, 0)", "equivalent_wavevectors": 2, "frequency_cm-1": 34, "speed_km_per_s": 5.0, "lifetime_ps": 24, "percent_of_heat": 4.6}, {"branch": 3, "at": "q = (0, 0, 1/5)", "equivalent_wavevectors": 2, "frequency_cm-1": 27, "speed_km_per_s": 4.1, "lifetime_ps": 25, "percent_of_heat": 3.0}, {"branch": 3, "at": "q = (1/5, 1/13, 0)", "equivalent_wavevectors": 4, "frequency_cm-1": 44, "speed_km_per_s": 4.6, "lifetime_ps": 9.3, "percent_of_heat": 2.5}, {"branch": 3, "at": "q = (1/5, 0, 0)", "equivalent_wavevectors": 2, "frequency_cm-1": 31, "speed_km_per_s": 4.9, "lifetime_ps": 14, "percent_of_heat": 2.3}, {"branch": 3, "at": "q = (0, 1/13, 1/5)", "equivalent_wavevectors": 4, "frequency_cm-1": 44, "speed_km_per_s": 4.7, "lifetime_ps": 7.7, "percent_of_heat": 2.1}, {"branch": 1, "at": "q = (0, 1/13, 1/5)", "equivalent_wavevectors": 4, "frequency_cm-1": 23, "speed_km_per_s": 2.4, "lifetime_ps": 24, "percent_of_heat": 1.8}, {"branch": 1, "at": "q = (1/5, 1/13, 1/5)", "equivalent_wavevectors": 8, "frequency_cm-1": 26, "speed_km_per_s": 2.4, "lifetime_ps": 14, "percent_of_heat": 1.7}, {"branch": 2, "at": "q = (1/5, 1/13, 1/5)", "equivalent_wavevectors": 8, "frequency_cm-1": 32, "speed_km_per_s": 2.7, "lifetime_ps": 9.8, "percent_of_heat": 1.6}], "heat_capacity_weighted_anharmonic_linewidth_percent_of_frequency": 3.9, "cubic_forces_at_classical_thermal_displacements_percent_of_harmonic": 22, "four_phonon_percent_of_heat_carrying_phonons_scattering": 9, "tunnelling_percent_of_conductivity": 15}, "structure": {"cell": {"a": 10.676, "b": 3.886, "c": 10.503}, "sites": [["Tb", "4c", 0.01, 0.25, 0.1866], ["Tb", "4c", 0.1919, 0.25, 0.504], ["S", "4c", 0.1193, 0.25, 0.9444], ["S", "4c", 0.2724, 0.25, 0.1961], ["S", "4c", 0.454, 0.25, 0.8731]], "relaxed_in": "r²SCAN", "starting_structure": "a calculated one from the Materials Project"}, "ground_state": {"method": "r²SCAN", "program": "our DFT code", "energy_above_hull_meV_per_atom": 0, "magnetic_order_without_4f_moments": "none"}, "notes_on_the_results": {"notes": ["The conductivity would be 9% higher without four-phonon scattering, and unchanged in the relaxation-time approximation.", "Our own correction for the longest sound waves, which phono3py's mesh samples poorly, gives 12% of the conductivity.", "The grains' walls are taken to scatter every phonon. The conductivity in grains includes 0.26 W/(m K) of tunnelling, which was calculated again with the walls' scattering added to the modes' widths. The values by axis within one grain include tunnelling.", "Tunnelling isn't calculated again for the mean values without four-phonon scattering and with one isotope of each element, but is held at 0.26 W/(m K).", "By the fitted force constants, the lowest optical mode at Γ is 49 cm⁻¹, with 89% of its kinetic energy on Tb (68% on Tb2 and 20% on Tb1) and 11% on S; and the lowest mode of the waves that double the cell, at q = (1/2, 0, 0), is 38 cm⁻¹, moving the atoms mostly along c, with 81% of its kinetic energy on Tb (47% on Tb2 and 34% on Tb1) and 19% on S. Under 40 cm⁻¹ the fit can be off by tens of cm⁻¹, and can hide a weak instability. A mode can be low because its atoms are heavy, so these shares needn't show which atom is held most loosely.", "A separate calculation of its harmonic spectrum, by frozen waves, found no imaginary mode at its own wavevectors.", "The remaining notes are on the crystal's structure and ground state.", "At its size, the gap in r²SCAN is typically 20 to 40% too narrow, by our tests, and can be under half the real one."]}, "run_times": {"this_property": ["Drawing of randomly displaced supercells: 2 s on 4 vCPUs (AMD EPYC).", "Our DFT code, r²SCAN single point, 74 runs: from 12 s (80 atoms, 4 k-points) to 74 s (100 atoms, 18 k-points) on 16 vCPUs (AMD EPYC), summing to 28 min.", "Our DFT code, r²SCAN DFPT permittivity and Born charges with their ground state (20 atoms, 72 k-points, 432-point k-mesh for the field's response in a reduced basis): 5.8 min on 16 vCPUs (AMD EPYC).", "phono3py and FourPhonon, phonon Boltzmann transport with three-phonon scattering and randomly sampled four-phonon processes, after a fit of force constants to given forces (20 atoms, 325 three-phonon q-points): 2.9 min on 16 vCPUs (Intel Xeon).", "Together these used 9.7 vCPU-hours."]}}